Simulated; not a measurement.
{"formula": "SnSiSe3", "space_group": "P2_1/c", "property": "point defect", "of": {"defect": "Si vacancy"}, "method": {"name": "HSE06 supercell at one k-point, with the atoms held where r²SCAN+rVV10 left them after a search in PBEsol, and corrected for its size", "program": "VASP 6.6.1, with our DFT code for the band gap and the permittivities, and pydefect 0.10.1 for the correction"}, "notes": ["Charges from +2 to −4 were calculated, in a supercell of 60 atoms whose images lie 10.9 Å apart. There, at one mean-value k-point, away from Γ, VASP relaxed 48 defect structures with PBEsol, and then, with r²SCAN+rVV10, the best at each charge that the defect held. A relaxation stops, often at its first step in the second functional, once it is predicted to gain under 4 meV more in the first or 8 meV in the second, and that gain is counted. One that runs out of steps may have up to 50 meV left. The size correction (after Kumagai and Oba) uses a static permittivity of 9 to 29 by axis.", "The remaining notes are on the crystal's structure and ground state.", "The gap in r²SCAN+rVV10 is typically 20 to 30% too narrow, by our tests."], "caution": "Some of these results are doubtful; see the notes after them.", "values": {"host_band_gap_eV": 2.21, "stable_charges": [2, 0, -2, -4], "further_charges_may_be_stable": true, "transition_levels": [{"charges": "+2/0", "above_valence_band_eV": 0.29, "below_conduction_band_eV": 1.92}, {"charges": "0/-2", "above_valence_band_eV": 0.51, "below_conduction_band_eV": 1.7}, {"charges": "-2/-4", "above_valence_band_eV": 1.78, "below_conduction_band_eV": 0.43}]}, "structure": {"cell": {"a": 7.502, "b": 10.893, "c": 7.007, "beta": 105.83}, "sites": [["Sn", "4e", 0.1307, 0.0617, 0.2821], ["Si", "4e", 0.3125, 0.7151, 0.4887], ["Se", "4e", 0.0481, 0.6756, 0.9072], ["Se", "4e", 0.23, 0.5156, 0.4224], ["Se", "4e", 0.5102, 0.7237, 0.8065]], "relaxed_in": "r²SCAN+rVV10", "starting_structure": "a calculated one from the Alexandria database"}, "ground_state": {"method": "r²SCAN+rVV10", "program": "our DFT code", "energy_above_hull_meV_per_atom": 10, "magnetic_order": "none"}, "notes_on_the_results": {"notes": ["VASP then ran HSE06 on eight of the defect's structures and on the perfect cell, with the atoms held. Those are the states that were stable in r²SCAN or might become so, and the hybrid hasn't tested any other charge. The valence-band top is the perfect cell's highest level, moved by r²SCAN's step from its k-point to the true top, and the gap of 2.2 eV is HSE06's by our DFT code. These values leave out spin–orbit coupling, which narrows the ground state's gap by 0.04 eV.", "As the Fermi level rises through the gap, the defect's charge goes from +2 to 0, then −2, then −4. (+2/0) lies 0.29 eV above the valence-band top and 1.92 eV below the conduction-band bottom. It takes more than one electron at once (negative U), and there the charge +1 lies 0.20 eV higher. (0/−2) lies 0.51 eV above the valence-band top and 1.70 eV below the conduction-band bottom. It takes more than one electron at once, but there the charge −1 lies 0.02 eV higher, so near that a negative U isn't shown. (−2/−4) lies 1.78 eV above the valence-band top and 0.43 eV below the conduction-band bottom. It takes more than one electron at once (negative U), and there the charge −3 lies 0.45 eV higher.", "Counting from the valence-band top, the study from r²SCAN+rVV10's energies, in the same gap, has (+2/0) at 0.11 eV; (0/−2) at 0.43 eV; (−2/−4) at 1.58 eV.", "At a charge of −4, its 4 nearest Se (at first 2.25 to 2.32 Å away) move by up to 0.4 Å outwards and 0.3 Å inwards. At a charge of −2, one Sn atom nearby moves 3.7 Å, into the empty site, and then has 4 Se at 2.49 to 2.59 Å. At a charge of 0, one Sn atom nearby moves 3.6 Å, into the empty site, and then has 4 Se at 2.49 to 2.59 Å. At a charge of +2, one Se atom nearby moves 2.2 Å, into the empty site, and then has 3 Se at 2.35 to 2.42 Å.", "At a charge of −2 or above, the vacancy's holes can bond the anions around it in many ways. So further starting structures brought those anions together, or moved one towards the empty site. The most promising new structures, if any, were also relaxed in r²SCAN+rVV10, and count where it finds them clearly lower. A still lower one isn't ruled out. That near the valence-band top, and at so high a charge, (+2/0) may not lie in the gap at all, given the error of the correction for the cell's size.", "At a charge of −2 and 0 it has in effect become Sn on Si's site beside a vacancy of Sn. At a charge of +2 it has in effect become Se on Si's site beside a vacancy of Se. No barrier to that change was calculated, so a plain vacancy may persist, with other levels. Only the nearest neighbours are listed, so longer bonds may be left out."], "on_the_method": {"known_error": "This sort of defect wasn't checked systematically, but donors' levels deeper than 0.1 eV were 0.3 eV from measured ones on average, and anion vacancies' 0.5 eV."}}, "run_times": {"this_property": ["Our DFT code, r²SCAN single point (20 atoms, 20 k-points): 14 s on 4 vCPUs (AMD EPYC).", "Our DFT code, r²SCAN single point (20 atoms, 90 k-points): 15 s on 16 vCPUs (AMD EPYC).", "Our DFT code, r²SCAN single point with band energies, 6 runs (20 atoms): from 10 s (20 k-points, bands at 15 k-points) to 21 s (20 k-points, bands at 62 k-points) on 16 vCPUs, summing to 86 s.", "Our DFT code, r²SCAN single point with band energies (20 atoms, 20 k-points, bands at 4 k-points): 18 s on 4 vCPUs (AMD EPYC).", "Our DFT code, HSE06 single point with band energies (20 atoms, 20 k-points, bands at 4 k-points): 3.2 min on 32 vCPUs (Intel Xeon).", "Our DFT code, r²SCAN DFPT Γ-point phonons, permittivity and Born charges with their ground state (20 atoms, 36 k-points, further k-points of its own for the field's response): 4.3 min on 16 vCPUs (Intel Xeon).", "pydefect, finite-size charge corrections, 57 runs: 2 to 4 s each on 4 vCPUs, summing to 2.3 min.", "Its runs, timed or not, include those on the perfect crystal, and the semilocal search for the defect's structures."]}}